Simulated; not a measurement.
{"formula": "HfTaFe4", "space_group": "F-43m", "property": "surface energy and work function", "of": {"face": "(1 0 0)", "terminations": ["Hf, with 2 Fe at 0.87 Å beneath it as cut", "2 Fe, with Ta at 0.87 Å beneath it as cut"]}, "method": {"name": "r²SCAN on a slab", "program": "dft", "known_error": "In our r²SCAN tests on four faces of Fe and Ni, work functions were 0.25 to 1.0 eV too low, and Fe's mean surface energy matched measurement; other magnets' are untested."}, "notes": ["The slab was started in the crystal's magnetic order, and no other was tried at the face.", "The surface stress is rough: in our test on one face of a metal, it went from 0.8 to 1.9 N/m with the mesh and the thickness.", "The moments are sizes, for each element's outermost atoms, however deep those lie. Each is within a sphere whose radius is about 0.4 of its atom's shortest bond, so a change in that bond at the face changes the value by that alone.", "The cut breaks 24.9 Hf–Fe (2.88 Å), 16.6 Fe–Fe (2.45 Å), 16.6 Ta–Fe (2.88 Å) and 8.3 Hf–Ta (3.00 Å) bonds per nm², for the two new faces together.", "The slab's two sides differ, so its energy and stress are their means, and any pair of numbers is in the order of the terminations.", "The slab is bare and stoichiometric. A learned potential (PET-OMat) chose its cut and starting positions, from which r²SCAN relaxed it, with its middle held. A reconstruction may have been missed, and no other thickness was tried.", "The values leave out spin–orbit coupling.", "The remaining notes are on the crystal's structure and ground state.", "r²SCAN puts the magnetic metals Cr, Fe and Co too low in energy beside many of their compounds, so one that has been made can seem unstable, most of all where that element is among its competing phases.", "r²SCAN can give a metal moments that are too large, or that the real one lacks, and can choose the wrong order."], "values": {"mean_surface_energy_J_per_m2": 2.83, "work_function_eV": [3.36, 4.06], "mean_tensile_surface_stress_averaged_over_directions_N_per_m": 2.2, "outer_atoms_move_out_from_slab_middle_A": [{"Hf": -0.15}, {"Fe": -0.06}], "moment_within_spheres_of_topmost_atoms_μB": [{"Hf": 0.5, "Fe": 2.66, "Ta": 0.65}, {"Hf": 0.42, "Fe": 2.87, "Ta": 0.93}], "their_moment_within_spheres_in_the_crystal_μB": [{"Hf": 0.43, "Fe": 2.39, "Ta": 0.68}, {"Hf": 0.43, "Fe": 2.39, "Ta": 0.68}]}, "structure": {"cell": {"a": 6.938}, "sites": [["Hf", "4a", 0, 0, 0], ["Ta", "4c", 0.25, 0.25, 0.25], ["Fe", "16e", 0.6248, 0.6248, 0.6248]], "relaxed_in": "r²SCAN", "starting_structure": "a calculated one from the Alexandria database", "slab": {"atoms": 18, "thickness_A": 10.4, "surface_cell": {"a": 4.91, "b": 4.91, "gamma": 90.0}}}, "ground_state": {"method": "r²SCAN", "program": "dft", "energy_above_hull_meV_per_atom": 12, "magnetic_order": "ferrimagnetic"}, "notes_on_the_results": {"notes": ["Another cut of this face gives 2.89 J/m²."]}, "run_times": {"this_property": ["The learned potential PET-OMat, first guess at the structure, which DFT may not use (6 atoms): 16 s on 4 vCPUs (Intel Xeon).", "The learned potential PET-OMat, screening and relaxations of candidate slabs, 3 runs (at most 96 atoms): from 30 s (1 face) to 2.0 min (7 faces) on 16 vCPUs (AMD EPYC), summing to 3.3 min.", "r²SCAN relaxation in a fixed cell, 6 runs (spin-polarised, cell with vacuum): from 21 s (18 atoms, 64 k-points, 5 steps) to 10 min (60 atoms, 24 k-points, 6 steps) on 16 vCPUs, summing to 24 min.", "r²SCAN single point, 8 runs (spin-polarised): from 30 s (18 atoms, 144 k-points, cell with vacuum) to 12 min (60 atoms, 48 k-points, cell with vacuum) on 16 vCPUs, summing to 28 min.", "r²SCAN single point, 3 runs (6 atoms, spin-polarised): from 7.7 min (2,448 k-points) to 11 min (2,592 k-points) on 4 vCPUs (Intel Xeon), summing to 27 min.", "Together these used 17 vCPU-hours.", "These runs were for 6 cuts of its faces together."]}}